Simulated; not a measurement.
{"series": "Ions by the loss of Ph from MPhCl, in the gas", "what_changes": "the central atom, M", "about": "These values are gathered from the members' own records, and the series may have further members that aren't given here. A pair of members is compared in the methods that have both. The methods disagree on it if two put it in opposite orders, each by more than any stated margin, and it's otherwise too close to tell if one is within that margin. Signs are counted likewise. A percentage is null where the mean size is within the margin. Agreement between methods doesn't show that they're right.", "quantities": [{"quantity": "the threshold at 0 K of dissociative attachment, with the electron on what is lost, in eV", "methods_and_checks": ["A threshold is the least energy that an electron has to bring for the parts at rest, with no barrier or resonance calculated, and a negative one means that the step gives out energy. Single points in PySCF, in a triple-zeta basis with diffuse functions (quadruple zeta for CCSD(T)), on ωB97X-D3(BJ) structures, with a shared spin–orbit shift and, unless the value is vertical, zero-point energy. A member may never have been made. Each ion has the lowest form that any start reached. Other isomers weren't searched for, and may lie lower. Thresholds of attachment aren't checked against measurements."], "members": [{"member": "e⁻ + MgPhCl → MgCl + Ph⁻", "ωB97M-V": 2.05, "PBE0-D3(BJ)": 1.99, "r²SCAN-D4": 1.91, "B2GP-PLYP-D3(BJ)": 2.05, "CCSD(T)": 2.05}, {"member": "e⁻ + AlPhCl → AlCl + Ph⁻", "ωB97M-V": 0.62, "PBE0-D3(BJ)": 1.06, "r²SCAN-D4": 1.14, "B2GP-PLYP-D3(BJ)": 0.93, "CCSD(T)": 0.78}, {"member": "e⁻ + SePhCl → SeCl + Ph⁻", "ωB97M-V": 1.97, "PBE0-D3(BJ)": 2.15, "r²SCAN-D4": 2.06, "B2GP-PLYP-D3(BJ)": 2.1, "CCSD(T)": 2.02}, {"member": "e⁻ + TePhCl → TeCl + Ph⁻", "ωB97M-V": 1.56, "PBE0-D3(BJ)": 1.75, "r²SCAN-D4": 1.64, "B2GP-PLYP-D3(BJ)": 1.72, "CCSD(T)": 1.61}], "agreement": {"margin": 0.05, "all methods": {"on_each_member's_sign": {"agree": 4, "disagree": 0}, "on_each_pair's_order": {"agree": 5, "disagree": 1}}, "PBE0-D3(BJ) against ωB97M-V": {"on_each_member's_sign": {"agree": 4, "disagree": 0}, "on_each_pair's_order": {"agree": 5, "disagree": 1}, "mean_difference": 0.188, "mean_absolute_difference_as_percent_of_the_mean_size": 14.0, "mean_absolute_difference_in_changes_between_members_as_percent_of_their_mean_size": 32.1}, "r²SCAN-D4 against ωB97M-V": {"on_each_member's_sign": {"agree": 4, "disagree": 0}, "on_each_pair's_order": {"agree": 5, "disagree": 1}, "mean_difference": 0.137, "mean_absolute_difference_as_percent_of_the_mean_size": 13.4, "mean_absolute_difference_in_changes_between_members_as_percent_of_their_mean_size": 42.3}, "B2GP-PLYP-D3(BJ) against ωB97M-V": {"on_each_member's_sign": {"agree": 4, "disagree": 0}, "on_each_pair's_order": {"agree": 5, "disagree": 0, "too_close_to_tell": 1}, "mean_difference": 0.15, "mean_absolute_difference_as_percent_of_the_mean_size": 9.7, "mean_absolute_difference_in_changes_between_members_as_percent_of_their_mean_size": 20.4}, "CCSD(T) against ωB97M-V": {"on_each_member's_sign": {"agree": 4, "disagree": 0}, "on_each_pair's_order": {"agree": 5, "disagree": 0, "too_close_to_tell": 1}, "mean_difference": 0.065, "mean_absolute_difference_as_percent_of_the_mean_size": 4.2, "mean_absolute_difference_in_changes_between_members_as_percent_of_their_mean_size": 10.2}}}, {"quantity": "the threshold at 0 K of dissociative ionisation, in eV", "methods_and_checks": ["A threshold is the least energy that an electron has to bring for the parts at rest, with no barrier or resonance calculated, and a negative one means that the step gives out energy. Single points in PySCF, in a triple-zeta basis with diffuse functions (quadruple zeta for CCSD(T)), on ωB97X-D3(BJ) structures, with a shared spin–orbit shift and, unless the value is vertical, zero-point energy. A member may never have been made. Each ion has the lowest form that any start reached. Other isomers weren't searched for, and may lie lower. The check that follows covers only the members that are marked as within it. On 16 measured thresholds of dissociative ionisation (of halomethanes, three hydrides and three carbonyls), ωB97M-V is off by a mean of 0.25 eV (2.1%), which passes the limit of 3% that was set beforehand, as do its trends."], "members": [{"member": "e⁻ + MgPhCl → MgCl⁺ + Ph + 2 e⁻", "ωB97M-V": 10.79, "PBE0-D3(BJ)": 10.73, "r²SCAN-D4": 10.55, "B2GP-PLYP-D3(BJ)": 10.87, "CCSD(T)": 10.87}, {"member": "e⁻ + AlPhCl → AlCl⁺ + Ph + 2 e⁻", "ωB97M-V": 11.03, "PBE0-D3(BJ)": 11.11, "r²SCAN-D4": 10.97, "B2GP-PLYP-D3(BJ)": 11.12, "CCSD(T)": 11.15}, {"member": "e⁻ + SePhCl → SeCl⁺ + Ph + 2 e⁻", "ωB97M-V": 12.42, "PBE0-D3(BJ)": 12.34, "r²SCAN-D4": 12.15, "B2GP-PLYP-D3(BJ)": 12.43, "CCSD(T)": 12.47}, {"member": "e⁻ + TePhCl → TeCl⁺ + Ph + 2 e⁻", "ωB97M-V": 11.57, "PBE0-D3(BJ)": 11.5, "r²SCAN-D4": 11.27, "B2GP-PLYP-D3(BJ)": 11.59, "CCSD(T)": 11.58}], "agreement": {"margin": 0.05, "all methods": {"on_each_member's_sign": {"agree": 4, "disagree": 0}, "on_each_pair's_order": {"agree": 6, "disagree": 0}}, "PBE0-D3(BJ) against ωB97M-V": {"on_each_member's_sign": {"agree": 4, "disagree": 0}, "on_each_pair's_order": {"agree": 6, "disagree": 0}, "mean_difference": -0.0325, "mean_absolute_difference_as_percent_of_the_mean_size": 0.6, "mean_absolute_difference_in_changes_between_members_as_percent_of_their_mean_size": 9.0}, "r²SCAN-D4 against ωB97M-V": {"on_each_member's_sign": {"agree": 4, "disagree": 0}, "on_each_pair's_order": {"agree": 6, "disagree": 0}, "mean_difference": -0.217, "mean_absolute_difference_as_percent_of_the_mean_size": 1.9, "mean_absolute_difference_in_changes_between_members_as_percent_of_their_mean_size": 13.8}, "B2GP-PLYP-D3(BJ) against ωB97M-V": {"on_each_member's_sign": {"agree": 4, "disagree": 0}, "on_each_pair's_order": {"agree": 6, "disagree": 0}, "mean_difference": 0.05, "mean_absolute_difference_as_percent_of_the_mean_size": 0.4, "mean_absolute_difference_in_changes_between_members_as_percent_of_their_mean_size": 5.5}, "CCSD(T) against ωB97M-V": {"on_each_member's_sign": {"agree": 4, "disagree": 0}, "on_each_pair's_order": {"agree": 6, "disagree": 0}, "mean_difference": 0.065, "mean_absolute_difference_as_percent_of_the_mean_size": 0.6, "mean_absolute_difference_in_changes_between_members_as_percent_of_their_mean_size": 6.6}}}, {"quantity": "the threshold at 0 K of dissociative attachment, with the electron on what remains, in eV", "methods_and_checks": ["A threshold is the least energy that an electron has to bring for the parts at rest, with no barrier or resonance calculated, and a negative one means that the step gives out energy. Single points in PySCF, in a triple-zeta basis with diffuse functions (quadruple zeta for CCSD(T)), on ωB97X-D3(BJ) structures, with a shared spin–orbit shift and, unless the value is vertical, zero-point energy. A member may never have been made. Each ion has the lowest form that any start reached. Other isomers weren't searched for, and may lie lower. Thresholds of attachment aren't checked against measurements."], "members": [{"member": "e⁻ + MgPhCl → MgCl⁻ + Ph", "ωB97M-V": 1.55, "PBE0-D3(BJ)": 1.4, "r²SCAN-D4": 1.38, "B2GP-PLYP-D3(BJ)": 1.63, "CCSD(T)": 1.58}, {"member": "e⁻ + AlPhCl → AlCl⁻ + Ph", "ωB97M-V": 1.73, "PBE0-D3(BJ)": 1.7, "r²SCAN-D4": 1.67, "B2GP-PLYP-D3(BJ)": 1.9, "CCSD(T)": 1.76}, {"member": "e⁻ + SePhCl → SeCl⁻ + Ph", "ωB97M-V": 0.7, "PBE0-D3(BJ)": 0.73, "r²SCAN-D4": 0.58, "B2GP-PLYP-D3(BJ)": 0.79, "CCSD(T)": 0.7}, {"member": "e⁻ + TePhCl → TeCl⁻ + Ph", "ωB97M-V": 0.38, "PBE0-D3(BJ)": 0.41, "r²SCAN-D4": 0.25, "B2GP-PLYP-D3(BJ)": 0.51, "CCSD(T)": 0.4}], "agreement": {"margin": 0.05, "all methods": {"on_each_member's_sign": {"agree": 4, "disagree": 0}, "on_each_pair's_order": {"agree": 6, "disagree": 0}}, "PBE0-D3(BJ) against ωB97M-V": {"on_each_member's_sign": {"agree": 4, "disagree": 0}, "on_each_pair's_order": {"agree": 6, "disagree": 0}, "mean_difference": -0.03, "mean_absolute_difference_as_percent_of_the_mean_size": 5.5, "mean_absolute_difference_in_changes_between_members_as_percent_of_their_mean_size": 12.2}, "r²SCAN-D4 against ωB97M-V": {"on_each_member's_sign": {"agree": 4, "disagree": 0}, "on_each_pair's_order": {"agree": 6, "disagree": 0}, "mean_difference": -0.12, "mean_absolute_difference_as_percent_of_the_mean_size": 11.0, "mean_absolute_difference_in_changes_between_members_as_percent_of_their_mean_size": 6.9}, "B2GP-PLYP-D3(BJ) against ωB97M-V": {"on_each_member's_sign": {"agree": 4, "disagree": 0}, "on_each_pair's_order": {"agree": 6, "disagree": 0}, "mean_difference": 0.117, "mean_absolute_difference_as_percent_of_the_mean_size": 10.8, "mean_absolute_difference_in_changes_between_members_as_percent_of_their_mean_size": 6.3}, "CCSD(T) against ωB97M-V": {"on_each_member's_sign": {"agree": 4, "disagree": 0}, "on_each_pair's_order": {"agree": 6, "disagree": 0}, "mean_difference": 0.02, "mean_absolute_difference_as_percent_of_the_mean_size": 1.8, "mean_absolute_difference_in_changes_between_members_as_percent_of_their_mean_size": 2.0}}}]}